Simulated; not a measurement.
{"formula": "Ba3Pd2Zn4", "space_group": "C2/m", "property": "plasma frequency and Fermi velocity", "method": {"name": "r²SCAN", "program": "The DFT code and BoltzTraP2 26.3.1", "known_error": "In our tests on 28 metals, its plasma frequencies missed the measured ones by 13% in the median and were mostly too high, most of all in the magnets Fe and FeSn, at 1.7 and 2.6 times the measured."}, "notes": ["BoltzTraP2 interpolated the bands from 5056 irreducible k-points. The sums over the Fermi surface are at 300 K, without spin–orbit coupling. The plasma frequency is Drude's, unscreened. All electrons are taken to have one mean free path λ, which isn't calculated. Correlations that make electrons heavier are left out."], "structure": {"cell": {"a": 11.888, "b": 4.355, "c": 9.873, "beta": 110.95}, "sites": [["Ba", "2a", 0, 0, 0], ["Ba", "4i", 0.3932, 0, 0.3162], ["Pd", "4i", 0.3256, 0, 0.7042], ["Zn", "4i", 0.1663, 0, 0.4365], ["Zn", "4i", 0.2713, 0, 0.9384]], "relaxed_in": "r²SCAN", "starting_structure": "a calculated one from the Alexandria database"}, "values": {"plasma_frequency_eV": 3.16, "rms_fermi_velocity_1e5_m_per_s": 4.11, "resistivity_times_mean_free_path_1e-16_ohm_m2": 22.5, "lowest_plasma_frequency_eV": 2.29, "highest_plasma_frequency_eV": 3.76, "resistivity_times_mean_free_path_along_best_axis_1e-16_ohm_m2": 17.9, "resistivity_times_mean_free_path_along_worst_axis_1e-16_ohm_m2": 34.6}, "ground_state": {"method": "r²SCAN", "program": "dft", "energy_above_hull_meV_per_atom": 46, "magnetic_order": "none"}, "notes_on_the_results": {"notes": ["The plasma frequency is 3.76 eV along b, 3.24 at 2° from c and 2.29 at 2° from the normal to the bc plane, with a root mean square of 3.16. On their own k-mesh, these sums have 0.60 states per eV and atom at the Fermi level.", "The resistivity times λ is 17.9 × 10⁻¹⁶ Ω m² along b, 20.7 at 2° from c and 34.6 at 2° from the normal to the bc plane, with a harmonic mean of 22.5.", "The remaining notes are on the crystal's structure and ground state.", "Another structure of this formula, one from Alexandria in space group C2/m too but with its atoms arranged differently, lies 11 meV per atom below the crystal."]}, "run_times": {"this_property": ["r²SCAN single point with band energies, 11 runs (9 atoms, 240 k-points): from 12 s (bands at 112 k-points) to 77 s (bands at 1,815 k-points) on 16 vCPUs, summing to 5.2 min.", "BoltzTraP2, band interpolation and Boltzmann transport, 4 runs (9 atoms, 6 bands): from 3 s (112 irreducible k-points) to 16 s (1,815 irreducible k-points) on 4 vCPUs (Intel Xeon), summing to 26 s.", "BoltzTraP2, band interpolation and Boltzmann transport (9 atoms, 6 bands, 5,056 irreducible k-points): 60 s on 32 vCPUs (Intel Xeon).", "Together these used 2.0 vCPU-hours."]}}